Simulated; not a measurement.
{"formula": "SiB6", "space_group": "Pm-3m", "property": "the elastic constants, and the bulk, shear and Young's moduli, in a hybrid", "method": {"name": "small strains in a hybrid, starting from the crystal as relaxed in B3LYP", "program": "dft", "run_in": "B3LYP", "as_run": ["The DFT code strained the relaxed crystal in B3LYP. Its stresses aren't corrected for its coarse k-mesh, since r²SCAN's gap is so narrow that a strain may close it."], "by_quantity": ["elastic constant C₁₁, elastic constant C₁₂, elastic constant C₁₃, elastic constant C₃₃, elastic constant C₄₄, elastic constant C₆₆: B3LYP; from a calculation that gave no moduli"], "in_general": "The crystal is strained slightly along each independent direction, in the hybrid that relaxed it and its own magnetic order. Each cell's atoms are relaxed on a coarse k-mesh, and r²SCAN's change of stress on a fine one corrects for that, except in a magnetic or correlated insulator, or where a strain nearly closes r²SCAN's gap. The moduli are Hill's means at 0 K. The DFT code relaxes the crystal and each strained cell's atoms, and gives the stresses. Our own scripts combine them and fit the constants."}, "caution": "Some of these results are doubtful; see the notes after them.", "values": {"bulk_modulus_in_GPa": null, "shear_modulus_in_GPa": null, "Young's_modulus_in_GPa": null}, "structure": {"cell": {"a": 4.138}, "sites": [["Si", "1a", 0, 0, 0], ["B", "6f", 0.2011, 0.5, 0.5]], "relaxed_in": "B3LYP", "starting_structure": "a calculated one from the Materials Project"}, "notes_on_the_results": {"notes": ["The DFT code strained the relaxed crystal in B3LYP. Its stresses aren't corrected for its coarse k-mesh, since r²SCAN's gap is so narrow that a strain may close it.", "Elastic constants in GPa (atoms relaxed under strains of about 1%): C₁₁ = 418, C₁₂ = 18.2, C₄₄ = −5.4.", "The crystal is mechanically unstable, and has no moduli: the strain ε₆ lowers its energy."], "on_the_method": {"caveats": ["The crystal is mechanically unstable, and has no moduli: the strain ε₆ lowers its energy.", "This cubic structure comes from an early report, and calculations find it mechanically unstable. Real SiB₆ is a far larger, disordered orthorhombic crystal."]}}, "run_times": {"this_calculation": ["B3LYP relaxation in a fixed cell for the elastic constants, 3 runs (7 atoms, 108 k-points): from 8 s (4 steps) to 16 s (3 steps) on 16 vCPUs (Intel Xeon), summing to 32 s."]}}